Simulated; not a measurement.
{"formula": "CsGaSn2F8", "space_group": "P-1", "property": "refractive index and optical absorption", "method": {"name": "r²SCAN by independent particles, moved to HSE06's gap, without excitons, local fields, phonons or spin–orbit coupling", "program": "dft", "known_error": "In our tests on 54 crystals with direct gaps over 1.2 eV, it missed the refractive index measured below the gap by 3% on average, while Abbe numbers were about a quarter too high, and absorption near the edge was often only half the measured."}, "notes": ["The onsets rest on HSE06's gap, which is too narrow in such halides, and leave out excitons, which lower a real edge and so take back part of that error. In our tests on five, that gap lay from 1.5 eV under the measured edge of absorption to 0.3 above it.", "Coordinates of k are in the reciprocal axes of the conventional cell.", "The remaining notes are on the crystal's structure and ground state.", "The gap of a halide in r²SCAN is typically 25 to 35% too narrow, by our tests."], "caution": "The crystal's structure or ground state is in some doubt; see the notes after the results.", "values": {"refractive_index_at_long_wavelengths": 1.67, "electronic_permittivity": 2.8, "refractive_index_at_589_nm": 1.72, "refractive_index_at_589_nm_by_polarisation": {"at 41° from a": 1.61, "at 48° from b": 1.66, "nearly perpendicular to the ab plane": 1.88}, "birefringence_at_long_wavelengths": 0.21, "birefringence_at_589_nm": 0.273, "abbe_number": 19, "onset_of_direct_absorption_at_1_per_μm_eV": 4.29, "onset_above_band_gap_eV": 0.27, "onset_of_direct_absorption_at_10_per_μm_eV": 4.31, "direct_absorption_at_589_nm_per_μm": 0, "efficiency_of_an_ideal_solar_cell_0.5_μm_thick_by_direct_absorption_percent": 0.0}, "structure": {"cell": {"a": 5.413, "b": 5.116, "c": 8.002, "alpha": 86.31, "beta": 90.89, "gamma": 83.7}, "sites": [["Cs", "1a", 0, 0, 0], ["Ga", "1b", 0, 0, 0.5], ["Sn", "2i", 0.4481, 0.4897, 0.299], ["F", "2i", 0.0759, 0.7094, 0.3683], ["F", "2i", 0.2527, 0.17, 0.3825], ["F", "2i", 0.2383, 0.8638, 0.6684], ["F", "2i", 0.2898, 0.4261, 0.0783]], "relaxed_in": "r²SCAN", "starting_structure": "a calculated one from the Alexandria database"}, "ground_state": {"method": "r²SCAN", "program": "dft", "energy_above_hull_meV_per_atom": 53, "magnetic_order": "none"}, "notes_on_the_results": {"notes": ["Every transition is moved up by 0.66 eV, which makes the least direct gap 4.29 eV, as in HSE06. The band gap in HSE06 is 4.02 eV, and without phonons nothing is absorbed between the two.", "The transition across r²SCAN's least direct gap, at the zone-boundary point k = (0.5, 0.5, 0), is allowed: its Kane energy 2|p|²/m is 2.86 eV, as a mean over polarisations.", "Some polarisation reaches 1 per μm at 4.29 eV, and at 5.78 eV all of them do, a spread of 1.49 eV. The first polarisation lies nearly perpendicular to the ab plane and the last at 36° from a, 56° apart.", "Up to 11 eV, the mean ε₂, smoothed by 0.1 eV, has peaks of 4.3 at 4.5 eV, 2.6 at 6.6 eV, 2.4 at 7.6 eV and 1.8 at 8.7 eV.", "The remaining notes are on the crystal's structure and ground state.", "The crystal's relaxation moved far from the starting structure.", "Started from a learned potential's guess instead, DFT relaxes the crystal into another form, with space group P-1 and 18.58 Å³ per atom, which is 37 meV per atom lower, and which the energy above the hull doesn't count."]}, "run_times": {"this_property": ["HSE06 single point with band energies (12 atoms, 24 k-points, bands at 4 k-points): 7 s on 16 vCPUs (AMD EPYC).", "r²SCAN single point with independent-particle optics (12 atoms, 80 k-points, 97 bands, k·p interpolation between the k-points): 76 s on 4 vCPUs (Intel Xeon).", "r²SCAN single point with independent-particle optics (12 atoms, 80 k-points, 1 k-point for the optics, 24 empty bands): 27 s on 4 vCPUs (Intel Xeon).", "Together these used 8.7 vCPU-minutes."]}}